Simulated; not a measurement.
{"formula": "Y4CuSe2S", "space_group": "P2/m", "property": "relaxed structure and formation energy", "method": {"name": "r²SCAN", "program": "dft", "known_error": "On compounds other than oxides and halides in our tests, it missed measured formation enthalpies by 0.06 eV per atom and volumes by 1.6% on average. Its competing phases and elements may have used any of our builds. Put on one zero, their energies agreed within 0.13 meV per atom in nine of ten, but about one magnetic run in fifty ended in another state."}, "notes": ["A learned potential took the relaxation's first steps, and DFT finished it. No distortion of lower symmetry was looked for, except any that an order of spins or orbitals brings, so the crystal may be unstable against one.", "The hull is built from a list of measured and predicted phases of these elements, in the same method. Most of those were relaxed by a learned potential and then loosely by DFT, which in a few left the potential's cell as it was.", "In our tests the cohesive energies of 22 transition metals missed by 0.4 eV per atom on average, and a compound carries its elements' errors in proportion.", "The states at the Fermi level are averaged over about 0.1 eV.", "A label such as Y1 counts that element's sites, in the structure's order.", "The formation energy is relative to hcp Y (ferromagnetic in r²SCAN, unlike the real metal; the moments lower that metal by about 40 meV per Y atom), fcc Cu, trigonal Se and orthorhombic S₈.", "Our list of phases has no other structure of this formula, so none was compared."], "values": {"formation_energy_eV_per_atom": -1.64, "energy_above_hull_meV_per_atom": 31, "cohesive_energy_eV_per_atom": 5.19, "band_gap_eV": 0.0, "states_at_fermi_level_per_eV_per_atom": 0.61, "unenhanced_sommerfeld_coefficient_mJ_per_K2_per_mol_of_atoms": 1.45, "density_g_per_cm3": 5.45, "volume_Å3_per_atom": 23.19, "magnetic_order": "none", "dimensions_of_bonding": 3, "is_polar": false, "nearest_neighbours_Å": {"Y–Cu": 2.77, "Y–S": 2.79, "Y–Se": 2.9}, "neighbours": {"Y1": "1 Cu at 2.79 Å, 2 S at 2.79 Å and 3 Se (2 at 2.90 and 1 at 2.94 Å)", "Y2": "2 Cu at 2.77 Å, 1 S at 2.83 Å and 3 Se (1 at 2.91 and 2 at 2.93 Å)", "Cu": "6 Y (4 at 2.77 and 2 at 2.79 Å) [octahedron]", "Se1": "6 Y (4 at 2.90 and 2 at 2.91 Å)", "Se2": "6 Y (4 at 2.93 and 2 at 2.94 Å)", "S": "6 Y (4 at 2.79 and 2 at 2.83 Å)"}, "shortest_distances_of_other_pairs_Å": {"Y–Y": 3.87, "Cu–Cu": 3.94}, "lowest_mixture_of_other_formulas": [{"formula": "Y6CuSe5", "space_group": "C2/m", "share_of_atoms": 0.6, "formation_energy_eV_per_atom": -1.765, "structure_is_from": "Alexandria"}, {"formula": "Y2CuS", "space_group": "Cmcm", "share_of_atoms": 0.25, "formation_energy_eV_per_atom": -1.278, "structure_is_from": "Alexandria"}, {"formula": "Y6CuS5", "space_group": "C2/m", "share_of_atoms": 0.15, "formation_energy_eV_per_atom": -1.947, "structure_is_from": "Alexandria"}], "energy_above_that_mixture_meV_per_atom": 31}, "structure": {"cell": {"a": 7.038, "b": 3.939, "c": 7.064, "beta": 108.67}, "sites": [["Y", "2m", 0.2526, 0, 0.7655], ["Y", "2n", 0.2401, 0.5, 0.2332], ["Cu", "1a", 0, 0, 0], ["Se", "1f", 0, 0.5, 0.5], ["Se", "1g", 0.5, 0, 0.5], ["S", "1e", 0.5, 0.5, 0]], "relaxed_in": "r²SCAN", "before_relaxation": {"source": "a calculated one from the Alexandria database", "space_group": "P2/m", "cell": {"a": 7.056, "b": 3.957, "c": 7.066, "beta": 108.73}, "sites": [["Y", "2m", 0.2555, 0, 0.7642], ["Y", "2n", 0.2433, 0.5, 0.2355], ["Cu", "1a", 0, 0, 0], ["Se", "1f", 0, 0.5, 0.5], ["Se", "1g", 0.5, 0, 0.5], ["S", "1e", 0.5, 0.5, 0]]}}, "notes_on_the_results": {"notes": ["Through its 3 Se and 2 S, Y1 shares edges with 8 Y, and corners with 9 Y (Y–S/Se–Y 87 to 180°). Through its 3 Se and 1 S, Y2 shares edges with 5 Y, and corners with 10 Y (Y–S/Se–Y 85 to 180°). That count leaves out Cu.", "No lower state came from starting with parallel spins. The relaxation ended with a net 0.20 μB in its cell of 8 atoms, which counts as only a trace, so the final run had no spin."]}, "run_times": {"relaxation_and_ground_state": ["The learned potential PET-MAD, first guess at the structure, which DFT may not use (8 atoms): 16 s on 4 vCPUs (AMD EPYC).", "r²SCAN single point, 4 runs (8 atoms): from 12 s (168 k-points, light settings) to 35 s (168 k-points, spin-polarised, light settings) on 4 vCPUs (AMD EPYC), summing to 88 s.", "r²SCAN single point (8 atoms, 480 k-points): 11 s on 16 vCPUs (AMD EPYC).", "r²SCAN relaxation (8 atoms, 240 k-points, spin-polarised, 5 steps): 16 s on 16 vCPUs (AMD EPYC).", "r²SCAN single point with band energies (8 atoms, 240 k-points, bands at 324 k-points): 15 s on 16 vCPUs (AMD EPYC).", "Together these used 18 vCPU-minutes."]}}